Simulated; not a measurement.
{"formula": "Pt8Si2B", "space_group": "C2/m", "property": "Bader charges", "method": {"name": "r²SCAN, with Bader's analysis of the density", "program": "our DFT code", "known_error": "In our tests on over 100 crystals, our DFT code's and VASP's mean charges of an element differed by 0.01 e in the median, and by about 0.3 e at most, in perchlorates, where our DFT code's match a calculation with all the electrons."}, "notes": ["Sites are numbered by element in the order of the structure's list, and are given only where an element's atoms differ by 0.05 e or more.", "A Bader charge is not an oxidation state: in a salt it's usually smaller, and in an alloy it also counts how the atoms share the space.", "Our own script averages the atoms' charges, and gives any maximum of the density on a bond between two like atoms of a non-metal or metalloid to those atoms.", "Electrons between the atoms, as in an electride, count as an atom's unless the density has a maximum there.", "The values leave out spin–orbit coupling."], "values": {"mean_charges_e": {"Pt": -0.51, "Si": 1.86, "B": 0.4}, "charges_of_unlike_sites_e": {"Pt1": -0.41, "Pt2": -0.59, "Pt3": -0.67, "Pt4": -0.39}, "mean_basin_volumes_Å3": {"Pt": 18.4, "Si": 6.6, "B": 6.4}}, "structure": {"cell": {"a": 12.258, "b": 4.019, "c": 6.877, "beta": 100.49}, "sites": [["Pt", "4i", 0.0491, 0, 0.6866], ["Pt", "4i", 0.1824, 0, 0.0611], ["Pt", "4i", 0.3218, 0, 0.4394], ["Pt", "4i", 0.4425, 0, 0.8167], ["Si", "4i", 0.2452, 0, 0.7415], ["B", "2a", 0, 0, 0]], "relaxed_in": "r²SCAN", "starting_structure": "a calculated one from the Alexandria database"}, "ground_state": {"method": "r²SCAN", "program": "our DFT code", "energy_above_hull_meV_per_atom": 60, "magnetic_order": "none"}, "run_times": {"this_property": ["Our DFT code, r²SCAN single point with Bader charges (11 atoms, 576 k-points): 22 s on 16 vCPUs (AMD EPYC)."]}}